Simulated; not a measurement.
{"material": "amorphous Ga₂₅Ag₅Te₇₀", "family": "selector and phase-change alloys", "design": {"base": "Te", "second": "Ga", "second_percent": 25, "third": "Ag", "third_percent": 5, "fourth": null, "fourth_percent": 0}, "nominal_atomic_percent": {"Ag": 5.0, "Ga": 25.0, "Te": 70.0}, "method": "The learned potential PET-MAD-S 1.6 cooled 6 melts of about 100 atoms (starting temperature 1000 to 1100 K) at 8.1 to 8.9 K/ps, under 1 GPa and with its pressure corrected to DFT's, to 45% of their starting temperature, and then to 300 K in a few ps. r²SCAN+rVV10 then relaxed each glass's atoms and volume at 0 K. The melts were cooled under a load, which was chosen to bring six trial glasses near their measured densities. So fast a quench leaves more disorder than a real glass has, and the composition may really crystallise or unmix. VASP then calculated the cells in r²SCAN+rVV10 at one k-point, without spin. A cell counts as relaxed if no force is over 0.15 eV/Å. A learned potential proposes how the ions follow a strain or a field, and directions in which it slides are pinned. That can leave one cell's modulus a fifth too high. The moduli are Voigt's averages, an upper bound. Neighbours are counted within 0.4 Å of the sum of their covalent radii but not across four-membered rings, and their means are over the atoms. The mean bond length averages each kind of bond's median. The formation energy is from the elements' crystals and molecules, whose runs had their own cutoff and k-meshes, with no correction. The electrons' responses are plain r²SCAN's. The spectrum is of independent electrons on a finer mesh, with the empty bands raised by HSE06's shift. Tauc's line is fitted where α is 100,000 to 400,000 per cm. The index is at 1550 nm, from that spectrum alone. The index leaves out the defects' absorption, below the Tauc gap or under 0.25 eV in r²SCAN. A nearly gapless cell's index can be a fifth from the others'.", "check_against_measurements": {"summary": "Against measurements on chalcogenide films and glasses, this method's mean error, and its root-mean-square error in a change, were: density 3% low and 4% (32 cases, and 1 with no value); Young's modulus 14% low and 20% (32 cases); index 7% high and 11% (18 cases); dielectric constant κ 4% high and 24% (8 cases, and 2 with no value); Tauc gap 22% low and 29% (27 cases). Over amorphous materials of all sorts, they were 1% high and 2% for 50 bond lengths, and 1% high and 13% for 53 coordination numbers. Between like materials the Tauc gap did no better than predicting no change. There were too few cases to judge dielectric constant κ. No formation energy or thermal conductivity was compared.", "properties": {"density": {"bar": "met", "least_change_taken_as_resolved": "10%"}, "Young's modulus": {"bar": "missed, with an error in a change of 20%, against a bar of 13% and 44% for predicting no change", "least_change_taken_as_resolved": "22%"}, "refractive index": {"bar": "missed, with an error in a change of 11%, against a bar of 3.5% and 22% for predicting no change", "least_change_taken_as_resolved": "13%"}, "mean bond length": {"bar": "missed, with an error in a change of 2.7% among films, against a bar of 2% and 22% for predicting no change", "least_change_taken_as_resolved": "4%"}, "mean coordination number": {"bar": "missed, with an error in a change of 13% (15% among films), against a bar of 10% and 69% for predicting no change", "least_change_taken_as_resolved": "17%"}}, "failed": {"Tauc gap, between like materials": "an error in a change of 29%, against a bar of 9% and 24% for predicting no change"}}, "remarks": ["Tauc's line is fitted to the cells' mean r²SCAN spectrum of independent electrons, raised by that much, where α is 100,000 to 400,000 cm⁻¹."], "density_g_per_cm3": {"mean": 5.682, "standard_error": 0.03, "cells": 6}, "youngs_modulus_gpa": {"mean": 27.3, "standard_error": 1.095, "cells": 6}, "refractive_index": {"mean": 4.165, "standard_error": 0.088, "cells": 4}, "tauc_gap_ev": {"mean": 0.732, "standard_error": 0.044, "cells": 4}, "mean_coordination": {"mean": 3.13, "standard_error": 0.025, "cells": 6}, "mean_bond_length_angstrom": {"mean": 2.734, "standard_error": 0.007, "cells": 6}, "formation_energy_ev_per_atom": {"mean": -0.152, "standard_error": 0.002, "cells": 6}, "reuss_lower_bound_on_youngs_modulus_gpa": 25.933, "neighbours": {"Ag": {"Ag": {"number": 0.067, "median_distance_angstrom": 3.038}, "Te": {"number": 4.0, "median_distance_angstrom": 2.835}}, "Ga": {"Te": {"number": 3.993, "median_distance_angstrom": 2.654}}, "Te": {"Ag": {"number": 0.286, "median_distance_angstrom": 2.835}, "Ga": {"number": 1.426, "median_distance_angstrom": 2.654}, "Te": {"number": 1.038, "median_distance_angstrom": 2.899}}}, "spectrum": {"note": "Near and below the gap it includes the defect states that so fast a quench leaves.", "photon_energy_ev": [0.2, 0.7, 1.2, 1.7, 2.2, 2.7, 3.2, 3.7], "epsilon_2": [0.0, 4.905, 5.809, 10.828, 14.179, 14.387, 12.66, 10.434]}, "notes_on_the_results": {"remarks": ["Cell 1 gave no response to a field. Its gap in r²SCAN is under 0.25 eV, which is too narrow for a finite field.", "Cell 2 gave no response to a field. Its gap in r²SCAN is under 0.25 eV, which is too narrow for a finite field.", "Cell 3 gave no response to a field. Its gap in r²SCAN is under 0.25 eV, which is too narrow for a finite field.", "Cell 4 gave no response to a field. The electrons didn't reach self-consistency.", "HSE06's highest filled and lowest empty levels at Γ, which may be a defect's, lie 0.21, 0.37, 0.12, 0.96 eV apart in the cells. It puts the six levels on each side of the gap 0.31 eV further apart, on average, than r²SCAN does.", "The cells' own indices are 4.416, 4.031, 4.167, 4.068, and those cells' mean density is 5.677 g/cm³.", "These cells' mean spectrum absorbs at the index's wavelength (α is about 30,000 cm⁻¹), so that figure is the real part."]}, "run_times": ["melt and quench on the learned potential PET-MAD-S 1.6 (with VASP's single points, to correct its pressure), 6 runs (100 atoms): 4,055 to 6,390 s each on 4 vCPUs (AMD EPYC).", "r²SCAN+rVV10 relaxation in VASP, 6 runs (100 atoms): 796 to 1,926 s each on 16 vCPUs (AMD EPYC, Intel Xeon).", "a step, with no result, 4 runs: 144 to 19,903 s each on 16 vCPUs (AMD EPYC).", "r²SCAN+rVV10 elastic constants in VASP, 6 runs (100 atoms): 1,000 to 1,847 s each on 16 vCPUs (AMD EPYC, Intel Xeon).", "HSE06 levels in VASP, 4 runs (100 atoms): 252 to 369 s each on 16 vCPUs (AMD EPYC, Intel Xeon).", "r²SCAN optical spectrum in VASP, 4 runs (100 atoms): 491 to 1,449 s each on 16 vCPUs (AMD EPYC, Intel Xeon)."]}